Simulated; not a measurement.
{"formula": "NdMn6Sn6", "space_group": "Immm", "property": "orbital make-up of the electronic states", "method": {"name": "r²SCAN, with Löwdin's projections of the states", "program": "our DFT code", "known_error": "In our tests on 61 crystals, our DFT code and VASP agreed within 0.05 eV on a centre and 1 point on a share nine times in ten, but another choice of orbitals often changes a share by 10 to 60% of itself, and typically moves a centre by 0.1 eV, or by 0.3 for an early metal's d and 0.7 for a metal's p."}, "notes": ["Our DFT code projects the states on free atoms' orbitals, made orthogonal by Löwdin's method, and our own script averages over energy, so counts and shares are approximate.", "A shell's centre is the mean energy of the middle 80% of its filled states, over all its element's atoms, and its marks are the means around their 10% and 90% points. Its count includes its share of the bonds, so a formally empty shell has one too.", "Energies are from the Fermi level, and states are counted down to −12 eV, or −17 for Nd 5d, Sn 5s and Sn 5p. A shell may have gaps between its marks, so its centre is a mean and needn't be a level. Weight in a distant band can pull a mark far out, and the centre too.", "Densities of states are of both spins, and are converged to about 5%, except beside narrow peaks and in dips. Those at the Fermi level are averaged over about 0.1 eV, so beside a steep edge they take in its tail.", "The rest of the states lies in shells that aren't named, such as most elements' outer s, or in no orbital, as between the atoms. Most metals' empty p shells aren't projected on, so their neighbours' counts and shares take in part of that weight.", "The d shell of Nd is wide enough to take in part of the neighbours' states, so its weight in the filled states and at the Fermi level can be too high.", "These states are calculated without spin–orbit coupling, which would split Sn 5p.", "The remaining notes are on the crystal's structure and ground state.", "Nd is calculated as trivalent, with its 4f electrons held in the core, so their moment and levels are left out. Its PAW file is pslibrary's, regenerated with an added f projector that was set by agreement with VASP.", "The ground state's values with spin–orbit coupling are our DFT code's without it, plus the changes that VASP finds in r²SCAN, since our DFT code can't add it with our PAW files that hold 4f electrons in the core.", "r²SCAN can give a metal moments that are too large, or that the real one lacks, and can choose the wrong order.", "r²SCAN's large moments on Mn made several metals' volumes over 5% too large in our tests."], "caution": "The crystal's structure or ground state is in some doubt; see the notes after the results.", "values": {"filled_shells": {"Nd 5d": {"electrons_per_atom": 2.6, "centre_eV": -2.47, "lower_mark_eV": -7.2, "upper_mark_eV": -0.3}, "Mn 3d": {"electrons_per_atom": 5.7, "centre_eV": -2.98, "lower_mark_eV": -4.3, "upper_mark_eV": -1.0}, "Sn 5s": {"electrons_per_atom": 1.5, "centre_eV": -7.69, "lower_mark_eV": -10.0, "upper_mark_eV": -3.0}, "Sn 5p": {"electrons_per_atom": 3.0, "centre_eV": -3.19, "lower_mark_eV": -6.8, "upper_mark_eV": -0.8}}, "states_at_the_fermi_level_per_eV_per_atom": 0.6, "mean_states_per_eV_per_atom_in_ranges_from_the_fermi_level": {"−1.5 to 0 eV": 0.55, "−0.3 to 0 eV": 0.6, "0 to 0.3 eV": 0.65, "0 to 1.5 eV": 0.65}, "shares_at_the_fermi_level_percent": {"Mn 3d": 58, "Sn 5p": 20, "Nd 5d": 9, "Sn 5s": 3, "the rest": 10}, "states_at_the_fermi_level_per_eV_per_atom_of_its_element": {"Nd 5d": 0.69, "Mn 3d": 0.76, "Sn 5s": 0.043, "Sn 5p": 0.26}}, "structure": {"cell": {"a": 5.762, "b": 9.126, "c": 29.554}, "sites": [["Nd", "2a", 0, 0, 0], ["Nd", "4j", 0.5, 0, 0.169], ["Mn", "4h", 0, 0.254, 0.5], ["Mn", "8k", 0.25, 0.25, 0.25], ["Mn", "8l", 0, 0.2526, 0.166], ["Mn", "16o", 0.2508, 0.2475, 0.0834], ["Sn", "4g", 0, 0.3385, 0], ["Sn", "4i", 0, 0, 0.1121], ["Sn", "4i", 0, 0, 0.2235], ["Sn", "4i", 0, 0, 0.4459], ["Sn", "4j", 0.5, 0, 0.0559], ["Sn", "4j", 0.5, 0, 0.279], ["Sn", "4j", 0.5, 0, 0.3934], ["Sn", "8l", 0, 0.1582, 0.3311]], "relaxed_in": "r²SCAN", "starting_structure": "a calculated one from the Materials Project"}, "ground_state": {"method": "r²SCAN", "program": "our DFT code", "energy_above_hull_meV_per_atom": 11, "magnetic_order_without_4f_moments": "ferrimagnetic", "kind_of_order_is_decided_in_this_method": false}, "notes_on_the_results": {"notes": ["Within 1.5 eV of the Fermi level the density of states, per eV and atom and averaged over about 0.1 eV, is highest (0.80) at the upper end of that range. Within 1.5 eV of the Fermi level it is lowest (0.44) at −1.15 eV.", "The remaining notes are on the crystal's structure and ground state.", "The magnetic order is undecided, since the lowest states are too close to rank with confidence."]}, "run_times": {"this_property": ["Our DFT code, r²SCAN single point with density of states (39 atoms, 7×7×7 k-mesh, 12×12×12 k-mesh for the density of states, spin-polarised): 62 min on 16 vCPUs (Intel Xeon)."]}}